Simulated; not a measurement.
{"material": "amorphous Al₂Ba₂O₅ on 4H-SiC", "family": "amorphous insulators on GaN and silicon carbide", "design": {"channel": "4H-SiC", "host": "Al", "guest": "Ba", "share": 0.5, "nitrogen": 0}, "what": "one periodic stack of amorphous Al₂Ba₂O₅ and 4H-SiC(0001), with two interfaces", "formula": "Al22Ba22C120H24O67Si120", "method": "Quenched from the melt with the learned potential PET-MAD, and partly relaxed in r²SCAN with the channel's inner planes held. The barriers use this stack's line-up, HSE06 edges for the channel, and dielectric-dependent PBE0 edges for the vibrating glass. The channel is two mirrored halves, whose backs are capped with hydrogen and face each other across a gap.", "check_against_measurements": {"summary": "Barriers for holes were compared with 18 photoemission values from three groups, mostly of simple oxides on GaN. A change of insulator within one group's values was 0.63 eV off, against 1.03 eV for predicting no change, but among the metal oxides alone it was hardly better than predicting no change. Barriers for electrons failed the same check (1.6 eV off, no better than no change), and oxynitrides, the interface's own dipole and the other properties are unchecked.", "properties": {"barrier for holes": {"bar": "missed, with an error in a change of 0.63 eV, where 0.5 was allowed and predicting no change gives 1.03", "least_change_taken_as_resolved": "0.65 eV"}}, "failed": {"barrier for electrons": "an error in a change of 1.63 eV, against a bar of 0.50 and 1.60 for predicting no change"}}, "known_limit": "Against 12 measured cases on GaN and SiC, ten of this method's conduction edges were within about 0.8 eV, as often high as low. MgO's was about 3 eV too low, and that of an oxide of Al and Ti 1.5 eV too high. So a change in the barrier for electrons between insulators was no better than predicting none.", "caveats": ["By our own rule, a cell is partly crystallised if its cations' strongest Bragg peak is over half a perfect crystal's. Glassy ones have 0.15 to 0.4 of it, and some lie between.", "The hybrid's gaps of these glasses can miss those of real films by about 2 eV either way. Silica's is 9.9 eV against a measured 8.9 (Afanas'ev and Stesmans, 2000), and MgO's barriers on GaN are 2.3 eV for holes and 0.1 for electrons, against a measured 1.2 and 2.8 (Supardan and colleagues, 2019)."], "against_photoemission": "This very pair wasn't compared. In the check's Al₂O₃ on 4H-SiC, the insulator's conduction edge over the channel's valence edge is 0.82 eV below one group's measured value, and the barrier for holes is 0.71 eV above one group's measured value. In the check's Al₂Hf₂O₇ on 4H-SiC, the insulator's conduction edge over the channel's valence edge is 0.24 eV below one group's measured value, and the barrier for holes is 1.01 eV above one group's measured value. This design may miss by another amount.", "quench_ps": 13.8, "partly_crystallised": false, "strongest_bragg_peak_of_the_cations": 0.241, "barriers_ev": {"electrons": 0.377, "holes": 2.039}, "r2scan_gap_at_one_k_point_ev": 1.912, "largest_force_left_ev_angstrom": 0.058, "structure_from_learned_potential": {"lattice_angstrom": [[9.228, 5.328, 0.0], [-9.228, 5.328, 0.0], [0.0, 0.0, 48.319]], "sites_fractional": [["Si", 0.9995, 0.4996, 0.5546], ["Si", 0.1646, 0.835, 0.567], ["Si", 0.9988, 0.9985, 0.5671], ["Si", 0.1689, 0.3338, 0.5676], ["Si", 0.3283, 0.6632, 0.5694], ["Si", 0.3337, 0.1664, 0.568], ["Si", 0.5032, 0.5017, 0.5715], ["Si", 0.6649, 0.8342, 0.5691], ["Si", 0.4967, 0.9972, 0.5663], ["Si", 0.6675, 0.3307, 0.5702], ["Si", 0.8366, 0.668, 0.5681], ["Si", 0.8299, 0.1645, 0.5667], ["C", 0.1662, 0.6687, 0.5535], ["C", 0.3312, 0.9993, 0.5534], ["C", 0.1668, 0.1669, 0.5544], ["C", 0.3349, 0.4998, 0.5557], ["C", 0.4963, 0.8295, 0.5549], ["C", 0.5023, 0.3347, 0.5562], ["C", 0.6679, 0.6671, 0.5559], ["C", 0.8321, 0.9996, 0.5541], ["C", 0.6654, 0.1658, 0.5545], ["C", 0.8309, 0.4983, 0.5538], ["C", 0.9995, 0.8335, 0.554], ["C", 0.0002, 0.3313, 0.5535], ["Si", 0.1686, 0.669, 0.514], ["Si", 0.3329, 0.0004, 0.5149], ["Si", 0.1674, 0.1669, 0.5154], ["Si", 0.335, 0.5001, 0.5161], ["Si", 0.4996, 0.8321, 0.5157], ["Si", 0.5003, 0.3337, 0.5164], ["Si", 0.6664, 0.6669, 0.5162], ["Si", 0.8323, 0.9991, 0.5153], ["Si", 0.6657, 0.1662, 0.5154], ["Si", 0.8307, 0.4996, 0.5141], ["Si", 0.9997, 0.834, 0.5151], ["Si", 0.0002, 0.3314, 0.5138], ["C", 0.1667, 0.5, 0.5021], ["C", 0.3333, 0.8333, 0.5021], ["C", 0.1667, 1.0, 0.5021], ["C", 0.3333, 0.3333, 0.5021], ["C", 0.5, 0.6667, 0.5021], ["C", 0.5, 0.1667, 0.5021], ["C", 0.6667, 0.5, 0.5021], ["C", 0.8333, 0.8333, 0.5021], ["C", 0.6667, 1.0, 0.5021], ["C", 0.8333, 0.3333, 0.5021], ["C", 0.0, 0.6667, 0.5021], ["C", 0.0, 0.1667, 0.5021], ["Si", 0.1667, 0.5, 0.4629], ["Si", 0.3333, 0.8333, 0.4629], ["Si", 0.1667, 1.0, 0.4629], ["Si", 0.3333, 0.3333, 0.4629], ["Si", 0.5, 0.6667, 0.4629], ["Si", 0.5, 0.1667, 0.4629], ["Si", 0.6667, 0.5, 0.4629], ["Si", 0.8333, 0.8333, 0.4629], ["Si", 0.6667, 1.0, 0.4629], ["Si", 0.8333, 0.3333, 0.4629], ["Si", 0.0, 0.6667, 0.4629], ["Si", 0.0, 0.1667, 0.4629], ["C", 0.1667, 0.6667, 0.4499], ["C", 0.3333, 0.0, 0.4499], ["C", 0.1667, 0.1667, 0.4499], ["C", 0.3333, 0.5, 0.4499], ["C", 0.5, 0.8333, 0.4499], ["C", 0.5, 0.3333, 0.4499], ["C", 0.6667, 0.6667, 0.4499], ["C", 0.8333, 0.0, 0.4499], ["C", 0.6667, 0.1667, 0.4499], ["C", 0.8333, 0.5, 0.4499], ["C", 0.0, 0.8333, 0.4499], ["C", 0.0, 0.3333, 0.4499], ["Si", 0.1667, 0.6667, 0.4108], ["Si", 0.3333, 0.0, 0.4108], ["Si", 0.1667, 0.1667, 0.4108], ["Si", 0.3333, 0.5, 0.4108], ["Si", 0.5, 0.8333, 0.4108], ["Si", 0.5, 0.3333, 0.4108], ["Si", 0.6667, 0.6667, 0.4108], ["Si", 0.8333, 0.0, 0.4108], ["Si", 0.6667, 0.1667, 0.4108], ["Si", 0.8333, 0.5, 0.4108], ["Si", 0.0, 0.8333, 0.4108], ["Si", 0.0, 0.3333, 0.4108], ["C", 1.0, 0.5, 0.3979], ["C", 0.1667, 0.8333, 0.3979], ["C", 0.0, 0.0, 0.3979], ["C", 0.1667, 0.3333, 0.3979], ["C", 0.3333, 0.6667, 0.3979], ["C", 0.3333, 0.1667, 0.3979], ["C", 0.5, 0.5, 0.3979], ["C", 0.6667, 0.8333, 0.3979], ["C", 0.5, 1.0, 0.3979], ["C", 0.6667, 0.3333, 0.3979], ["C", 0.8333, 0.6667, 0.3979], ["C", 0.8333, 0.1667, 0.3979], ["Si", 1.0, 0.5, 0.3587], ["Si", 0.1667, 0.8333, 0.3587], ["Si", 0.0, 0.0, 0.3587], ["Si", 0.1667, 0.3333, 0.3587], ["Si", 0.3333, 0.6667, 0.3587], ["Si", 0.3333, 0.1667, 0.3587], ["Si", 0.5, 0.5, 0.3587], ["Si", 0.6667, 0.8333, 0.3587], ["Si", 0.5, 1.0, 0.3587], ["Si", 0.6667, 0.3333, 0.3587], ["Si", 0.8333, 0.6667, 0.3587], ["Si", 0.8333, 0.1667, 0.3587], ["C", 0.1667, 0.6667, 0.3457], ["C", 0.3333, 0.0, 0.3457], ["C", 0.1667, 0.1667, 0.3457], ["C", 0.3333, 0.5, 0.3457], ["C", 0.5, 0.8333, 0.3457], ["C", 0.5, 0.3333, 0.3457], ["C", 0.6667, 0.6667, 0.3457], ["C", 0.8333, 0.0, 0.3457], ["C", 0.6667, 0.1667, 0.3457], ["C", 0.8333, 0.5, 0.3457], ["C", 0.0, 0.8333, 0.3457], ["C", 0.0, 0.3333, 0.3457], ["H", 0.1667, 0.6667, 0.3235], ["H", 0.3333, 0.0, 0.3235], ["H", 0.1667, 0.1667, 0.3235], ["H", 0.3333, 0.5, 0.3235], ["H", 0.5, 0.8333, 0.3235], ["H", 0.5, 0.3333, 0.3235], ["H", 0.6667, 0.6667, 0.3235], ["H", 0.8333, 0.0, 0.3235], ["H", 0.6667, 0.1667, 0.3235], ["H", 0.8333, 0.5, 0.3235], ["H", 0.0, 0.8333, 0.3235], ["H", 0.0, 0.3333, 0.3235], ["Si", 0.0016, 0.503, 0.9989], ["Si", 0.1672, 0.8356, 0.9999], ["Si", 0.001, 0.0026, 0.9991], ["Si", 0.1661, 0.3368, 0.001], ["Si", 0.3343, 0.6688, 0.0008], ["Si", 0.3347, 0.1743, 0.9996], ["Si", 0.5029, 0.5055, 0.0002], ["Si", 0.6681, 0.8369, 0.0008], ["Si", 0.5013, 0.0032, 0.9996], ["Si", 0.6669, 0.3352, 0.9997], ["Si", 0.8339, 0.6705, 0.999], ["Si", 0.8338, 0.1694, 0.0004], ["C", 0.1666, 0.6687, 0.0133], ["C", 0.3341, 0.0045, 0.0118], ["C", 0.166, 0.1684, 0.0129], ["C", 0.3347, 0.5027, 0.0136], ["C", 0.5008, 0.8365, 0.0129], ["C", 0.502, 0.3373, 0.013], ["C", 0.6686, 0.67, 0.0132], ["C", 0.8357, 0.0035, 0.0131], ["C", 0.6666, 0.1686, 0.0134], ["C", 0.8346, 0.5032, 0.0116], ["C", 0.0009, 0.836, 0.0125], ["C", 0.9997, 0.3368, 0.0128], ["Si", 0.1662, 0.6667, 0.0521], ["Si", 0.3335, 0.001, 0.0517], ["Si", 0.1663, 0.1665, 0.052], ["Si", 0.3337, 0.5005, 0.0523], ["Si", 0.5002, 0.834, 0.0521], ["Si", 0.5003, 0.3339, 0.052], ["Si", 0.6671, 0.667, 0.0521], ["Si", 0.834, 0.0007, 0.0521], ["Si", 0.6664, 0.1669, 0.0522], ["Si", 0.8337, 0.5008, 0.0515], ["Si", 1.0, 0.8337, 0.0518], ["Si", 0.9999, 0.3342, 0.0521], ["C", 0.1667, 0.5, 0.065], ["C", 0.3333, 0.8333, 0.065], ["C", 0.1667, 1.0, 0.065], ["C", 0.3333, 0.3333, 0.065], ["C", 0.5, 0.6667, 0.065], ["C", 0.5, 0.1667, 0.065], ["C", 0.6667, 0.5, 0.065], ["C", 0.8333, 0.8333, 0.065], ["C", 0.6667, 1.0, 0.065], ["C", 0.8333, 0.3333, 0.065], ["C", 0.0, 0.6667, 0.065], ["C", 0.0, 0.1667, 0.065], ["Si", 0.1667, 0.5, 0.1042], ["Si", 0.3333, 0.8333, 0.1042], ["Si", 0.1667, 1.0, 0.1042], ["Si", 0.3333, 0.3333, 0.1042], ["Si", 0.5, 0.6667, 0.1042], ["Si", 0.5, 0.1667, 0.1042], ["Si", 0.6667, 0.5, 0.1042], ["Si", 0.8333, 0.8333, 0.1042], ["Si", 0.6667, 1.0, 0.1042], ["Si", 0.8333, 0.3333, 0.1042], ["Si", 0.0, 0.6667, 0.1042], ["Si", 0.0, 0.1667, 0.1042], ["C", 0.1667, 0.6667, 0.1173], ["C", 0.3333, 0.0, 0.1173], ["C", 0.1667, 0.1667, 0.1173], ["C", 0.3333, 0.5, 0.1173], ["C", 0.5, 0.8333, 0.1173], ["C", 0.5, 0.3333, 0.1173], ["C", 0.6667, 0.6667, 0.1173], ["C", 0.8333, 0.0, 0.1173], ["C", 0.6667, 0.1667, 0.1173], ["C", 0.8333, 0.5, 0.1173], ["C", 0.0, 0.8333, 0.1173], ["C", 0.0, 0.3333, 0.1173], ["Si", 0.1667, 0.6667, 0.1563], ["Si", 0.3333, 0.0, 0.1563], ["Si", 0.1667, 0.1667, 0.1563], ["Si", 0.3333, 0.5, 0.1563], ["Si", 0.5, 0.8333, 0.1563], ["Si", 0.5, 0.3333, 0.1563], ["Si", 0.6667, 0.6667, 0.1563], ["Si", 0.8333, 0.0, 0.1563], ["Si", 0.6667, 0.1667, 0.1563], ["Si", 0.8333, 0.5, 0.1563], ["Si", 0.0, 0.8333, 0.1563], ["Si", 0.0, 0.3333, 0.1563], ["C", 1.0, 0.5, 0.1692], ["C", 0.1667, 0.8333, 0.1692], ["C", 0.0, 0.0, 0.1692], ["C", 0.1667, 0.3333, 0.1692], ["C", 0.3333, 0.6667, 0.1692], ["C", 0.3333, 0.1667, 0.1692], ["C", 0.5, 0.5, 0.1692], ["C", 0.6667, 0.8333, 0.1692], ["C", 0.5, 1.0, 0.1692], ["C", 0.6667, 0.3333, 0.1692], ["C", 0.8333, 0.6667, 0.1692], ["C", 0.8333, 0.1667, 0.1692], ["Si", 1.0, 0.5, 0.2084], ["Si", 0.1667, 0.8333, 0.2084], ["Si", 0.0, 0.0, 0.2084], ["Si", 0.1667, 0.3333, 0.2084], ["Si", 0.3333, 0.6667, 0.2084], ["Si", 0.3333, 0.1667, 0.2084], ["Si", 0.5, 0.5, 0.2084], ["Si", 0.6667, 0.8333, 0.2084], ["Si", 0.5, 1.0, 0.2084], ["Si", 0.6667, 0.3333, 0.2084], ["Si", 0.8333, 0.6667, 0.2084], ["Si", 0.8333, 0.1667, 0.2084], ["C", 0.1667, 0.6667, 0.2215], ["C", 0.3333, 0.0, 0.2215], ["C", 0.1667, 0.1667, 0.2215], ["C", 0.3333, 0.5, 0.2215], ["C", 0.5, 0.8333, 0.2215], ["C", 0.5, 0.3333, 0.2215], ["C", 0.6667, 0.6667, 0.2215], ["C", 0.8333, 0.0, 0.2215], ["C", 0.6667, 0.1667, 0.2215], ["C", 0.8333, 0.5, 0.2215], ["C", 0.0, 0.8333, 0.2215], ["C", 0.0, 0.3333, 0.2215], ["H", 0.1667, 0.6667, 0.2436], ["H", 0.3333, 0.0, 0.2436], ["H", 0.1667, 0.1667, 0.2436], ["H", 0.3333, 0.5, 0.2436], ["H", 0.5, 0.8333, 0.2436], ["H", 0.5, 0.3333, 0.2436], ["H", 0.6667, 0.6667, 0.2436], ["H", 0.8333, 0.0, 0.2436], ["H", 0.6667, 0.1667, 0.2436], ["H", 0.8333, 0.5, 0.2436], ["H", 0.0, 0.8333, 0.2436], ["H", 0.0, 0.3333, 0.2436], ["O", 0.3322, 0.1971, 0.9658], ["O", 0.9729, 0.4775, 0.8877], ["O", 0.1122, 0.7017, 0.8], ["Al", 0.3944, 0.0998, 0.8065], ["Ba", 0.094, 0.9964, 0.6657], ["Ba", 0.0934, 0.5646, 0.7], ["O", 0.8121, 0.8618, 0.6942], ["O", 0.6762, 0.5645, 0.6867], ["Al", 0.228, 0.6698, 0.7779], ["Al", 0.1047, 0.6605, 0.8884], ["Ba", 0.5192, 0.3101, 0.6487], ["O", 0.0093, 0.7527, 0.6955], ["O", 0.3269, 0.6738, 0.967], ["O", 0.09, 0.8906, 0.833], ["O", 0.5067, 0.5069, 0.6051], ["O", 0.1032, 0.1678, 0.8239], ["O", 0.6247, 0.8794, 0.8721], ["O", 0.2933, 0.6487, 0.6017], ["O", 0.8335, 0.8068, 0.8581], ["Al", 0.6989, 0.1941, 0.7094], ["Al", 0.4232, 0.4179, 0.8909], ["O", 0.5554, 0.6057, 0.8891], ["O", 0.3687, 0.7165, 0.683], ["Al", 0.0937, 0.0162, 0.8069], ["Al", 0.7343, 0.2176, 0.7929], ["Al", 0.9943, 0.1586, 0.614], ["O", 0.8474, 0.1743, 0.6006], ["O", 0.4938, 0.5006, 0.9664], ["O", 0.2445, 0.0679, 0.7861], ["O", 0.8255, 0.1741, 0.9666], ["O", 0.6934, 0.173, 0.9169], ["Ba", 0.2137, 0.0204, 0.925], ["Al", 0.3344, 0.3578, 0.9529], ["Ba", 0.5135, 0.8244, 0.9265], ["Al", 0.237, 0.2712, 0.7054], ["O", 0.1443, 0.3198, 0.6014], ["O", 0.7952, 0.8329, 0.9163], ["O", 0.0958, 0.553, 0.7536], ["Ba", 0.3137, 0.5112, 0.642], ["Ba", 0.8006, 0.0053, 0.8277], ["Al", 0.0182, 0.8898, 0.8668], ["Ba", 0.5956, 0.3989, 0.7336], ["O", 0.6787, 0.8391, 0.9671], ["O", 0.1724, 0.8388, 0.6008], ["O", 0.0282, 0.4093, 0.6579], ["O", 0.2976, 0.3581, 0.9186], ["O", 0.2929, 0.2882, 0.6708], ["Ba", 0.3641, 0.9521, 0.6983], ["Ba", 0.0053, 0.2998, 0.9229], ["O", 0.1873, 0.0933, 0.7176], ["O", 0.3573, 0.8317, 0.7604], ["Al", 0.8281, 0.7097, 0.7037], ["O", 0.7824, 0.1491, 0.6841], ["O", 0.0467, 0.7877, 0.8914], ["O", 0.1304, 0.0746, 0.8759], ["O", 0.8304, 0.6841, 0.965], ["Ba", 0.5744, 0.1509, 0.8685], ["Ba", 0.8346, 0.6553, 0.797], ["O", 0.0178, 0.5161, 0.9646], ["Al", 0.6701, 0.1704, 0.9517], ["O", 0.064, 0.2634, 0.705], ["O", 0.5609, 0.2167, 0.6964], ["O", 0.8297, 0.3483, 0.7272], ["Ba", 0.0992, 0.8743, 0.7474], ["Ba", 0.5208, 0.689, 0.7151], ["Al", 0.2029, 0.8118, 0.8288], ["O", 0.2879, 0.5718, 0.7972], ["O", 0.3544, 0.4114, 0.7284], ["O", 0.5141, 0.3215, 0.8943], ["Ba", 0.2029, 0.3322, 0.7727], ["Ba", 0.749, 0.4935, 0.9198], ["Ba", 0.4213, 0.6606, 0.8442], ["O", 0.9894, 0.9886, 0.9647], ["O", 0.941, 0.9265, 0.7865], ["O", 0.2189, 0.6983, 0.9175], ["Al", 0.9646, 0.2411, 0.6742], ["O", 0.1737, 0.3402, 0.9673], ["O", 0.9972, 0.0065, 0.6009], ["O", 0.8042, 0.6832, 0.7409], ["O", 0.331, 0.1488, 0.6017], ["O", 0.5373, 0.1515, 0.7818], ["O", 0.7926, 0.41, 0.782], ["O", 0.9596, 0.1223, 0.6485], ["O", 0.4833, 0.9979, 0.5998], ["Al", 0.5277, 0.991, 0.7648], ["O", 0.3811, 0.9442, 0.823], ["O", 0.1694, 0.8253, 0.9658], ["O", 0.6941, 0.3409, 0.603], ["O", 0.1982, 0.6987, 0.856], ["Al", 0.3272, 0.9903, 0.6144], ["O", 0.6754, 0.0178, 0.7848], ["Ba", 0.9791, 0.5125, 0.6167], ["Al", 0.92, 0.4062, 0.7589], ["Al", 0.1747, 0.6731, 0.9523], ["Ba", 0.0266, 0.423, 0.8341], ["O", 0.3833, 0.1987, 0.8346], ["Al", 0.2385, 0.2096, 0.8503], ["Ba", 0.6394, 0.0044, 0.6397], ["O", 0.8574, 0.662, 0.601], ["O", 0.604, 0.0346, 0.7309], ["O", 0.7628, 0.2289, 0.8291], ["O", 0.6652, 0.8454, 0.6024], ["O", 0.3563, 0.0129, 0.6494], ["O", 0.5151, 0.0144, 0.9654], ["Al", 0.8278, 0.8382, 0.9512], ["Al", 0.7071, 0.7813, 0.8842], ["O", 0.6685, 0.3237, 0.9658], ["Ba", 0.7359, 0.7168, 0.6366], ["Ba", 0.8643, 0.033, 0.7364], ["O", 0.3048, 0.3883, 0.8619], ["O", 0.9259, 0.2687, 0.7783]]}, "structure_after_r2scan": {"lattice_angstrom": [[9.228, 5.328, 0.0], [-9.228, 5.328, 0.0], [0.0, 0.0, 48.319]], "sites_fractional": [["Si", 0.9994, 0.4986, 0.5562], ["Si", 0.1637, 0.8332, 0.5666], ["Si", 0.9986, 0.9966, 0.5667], ["Si", 0.1688, 0.3319, 0.5672], ["Si", 0.327, 0.6609, 0.5692], ["Si", 0.3334, 0.1653, 0.5678], ["Si", 0.503, 0.5001, 0.571], ["Si", 0.6644, 0.8337, 0.569], ["Si", 0.4962, 0.996, 0.5661], ["Si", 0.6685, 0.3294, 0.5702], ["Si", 0.8361, 0.6671, 0.568], ["Si", 0.8305, 0.1629, 0.5666], ["C", 0.1659, 0.6673, 0.5533], ["C", 0.3312, 0.9984, 0.5533], ["C", 0.1669, 0.1654, 0.5542], ["C", 0.3348, 0.4985, 0.5556], ["C", 0.4956, 0.8284, 0.5549], ["C", 0.5025, 0.3334, 0.5563], ["C", 0.6675, 0.6665, 0.5559], ["C", 0.8319, 0.9982, 0.554], ["C", 0.6655, 0.1642, 0.5546], ["C", 0.8309, 0.4974, 0.5539], ["C", 0.9989, 0.832, 0.5538], ["C", 0.0001, 0.3308, 0.5536], ["Si", 0.168, 0.6684, 0.5139], ["Si", 0.3327, 0.0002, 0.5149], ["Si", 0.1676, 0.1667, 0.5153], ["Si", 0.3349, 0.4998, 0.5161], ["Si", 0.4994, 0.8317, 0.5158], ["Si", 0.5004, 0.3333, 0.5164], ["Si", 0.6665, 0.6669, 0.5163], ["Si", 0.8321, 0.9988, 0.5153], ["Si", 0.6658, 0.1658, 0.5155], ["Si", 0.8311, 0.4995, 0.5143], ["Si", 0.9996, 0.8337, 0.5151], ["Si", 0.0001, 0.3316, 0.5139], ["C", 0.1667, 0.5, 0.5021], ["C", 0.3333, 0.8333, 0.5021], ["C", 0.1667, 1.0, 0.5021], ["C", 0.3333, 0.3333, 0.5021], ["C", 0.5, 0.6667, 0.5021], ["C", 0.5, 0.1667, 0.5021], ["C", 0.6667, 0.5, 0.5021], ["C", 0.8333, 0.8333, 0.5021], ["C", 0.6667, 1.0, 0.5021], ["C", 0.8333, 0.3333, 0.5021], ["C", 0.0, 0.6667, 0.5021], ["C", 0.0, 0.1667, 0.5021], ["Si", 0.1667, 0.5, 0.4629], ["Si", 0.3333, 0.8333, 0.4629], ["Si", 0.1667, 1.0, 0.4629], ["Si", 0.3333, 0.3333, 0.4629], ["Si", 0.5, 0.6667, 0.4629], ["Si", 0.5, 0.1667, 0.4629], ["Si", 0.6667, 0.5, 0.4629], ["Si", 0.8333, 0.8333, 0.4629], ["Si", 0.6667, 1.0, 0.4629], ["Si", 0.8333, 0.3333, 0.4629], ["Si", 0.0, 0.6667, 0.4629], ["Si", 0.0, 0.1667, 0.4629], ["C", 0.1667, 0.6667, 0.4499], ["C", 0.3333, 0.0, 0.4499], ["C", 0.1667, 0.1667, 0.4499], ["C", 0.3333, 0.5, 0.4499], ["C", 0.5, 0.8333, 0.4499], ["C", 0.5, 0.3333, 0.4499], ["C", 0.6667, 0.6667, 0.4499], ["C", 0.8333, 0.0, 0.4499], ["C", 0.6667, 0.1667, 0.4499], ["C", 0.8333, 0.5, 0.4499], ["C", 0.0, 0.8333, 0.4499], ["C", 0.0, 0.3333, 0.4499], ["Si", 0.1667, 0.6667, 0.4108], ["Si", 0.3333, 0.0, 0.4108], ["Si", 0.1667, 0.1667, 0.4108], ["Si", 0.3333, 0.5, 0.4108], ["Si", 0.5, 0.8333, 0.4108], ["Si", 0.5, 0.3333, 0.4108], ["Si", 0.6667, 0.6667, 0.4108], ["Si", 0.8333, 0.0, 0.4108], ["Si", 0.6667, 0.1667, 0.4108], ["Si", 0.8333, 0.5, 0.4108], ["Si", 0.0, 0.8333, 0.4108], ["Si", 0.0, 0.3333, 0.4108], ["C", 1.0, 0.5, 0.3979], ["C", 0.1667, 0.8333, 0.3979], ["C", 0.0, 0.0, 0.3979], ["C", 0.1667, 0.3333, 0.3979], ["C", 0.3333, 0.6667, 0.3979], ["C", 0.3333, 0.1667, 0.3979], ["C", 0.5, 0.5, 0.3979], ["C", 0.6667, 0.8333, 0.3979], ["C", 0.5, 1.0, 0.3979], ["C", 0.6667, 0.3333, 0.3979], ["C", 0.8333, 0.6667, 0.3979], ["C", 0.8333, 0.1667, 0.3979], ["Si", 1.0, 0.5, 0.3587], ["Si", 0.1667, 0.8333, 0.3587], ["Si", 0.0, 0.0, 0.3587], ["Si", 0.1667, 0.3333, 0.3587], ["Si", 0.3333, 0.6667, 0.3587], ["Si", 0.3333, 0.1667, 0.3587], ["Si", 0.5, 0.5, 0.3587], ["Si", 0.6667, 0.8333, 0.3587], ["Si", 0.5, 1.0, 0.3587], ["Si", 0.6667, 0.3333, 0.3587], ["Si", 0.8333, 0.6667, 0.3587], ["Si", 0.8333, 0.1667, 0.3587], ["C", 0.1667, 0.6667, 0.3457], ["C", 0.3333, 0.0, 0.3457], ["C", 0.1667, 0.1667, 0.3457], ["C", 0.3333, 0.5, 0.3457], ["C", 0.5, 0.8333, 0.3457], ["C", 0.5, 0.3333, 0.3457], ["C", 0.6667, 0.6667, 0.3457], ["C", 0.8333, 0.0, 0.3457], ["C", 0.6667, 0.1667, 0.3457], ["C", 0.8333, 0.5, 0.3457], ["C", 0.0, 0.8333, 0.3457], ["C", 0.0, 0.3333, 0.3457], ["H", 0.1667, 0.6667, 0.3235], ["H", 0.3333, 0.0, 0.3235], ["H", 0.1667, 0.1667, 0.3235], ["H", 0.3333, 0.5, 0.3235], ["H", 0.5, 0.8333, 0.3235], ["H", 0.5, 0.3333, 0.3235], ["H", 0.6667, 0.6667, 0.3235], ["H", 0.8333, 0.0, 0.3235], ["H", 0.6667, 0.1667, 0.3235], ["H", 0.8333, 0.5, 0.3235], ["H", 0.0, 0.8333, 0.3235], ["H", 0.0, 0.3333, 0.3235], ["Si", 0.0007, 0.5008, 0.9991], ["Si", 0.1664, 0.8334, 0.9999], ["Si", 0.0002, 0.0007, 0.9993], ["Si", 0.1662, 0.335, 0.0009], ["Si", 0.334, 0.667, 0.0009], ["Si", 0.3341, 0.1715, 0.9997], ["Si", 0.5019, 0.503, 0.0001], ["Si", 0.6673, 0.8349, 0.001], ["Si", 0.5003, 0.0009, 0.9998], ["Si", 0.6663, 0.3333, 0.9998], ["Si", 0.8331, 0.6684, 0.9992], ["Si", 0.8332, 0.1675, 0.0006], ["C", 0.1662, 0.667, 0.0133], ["C", 0.3333, 0.0023, 0.0118], ["C", 0.1655, 0.1666, 0.0129], ["C", 0.3343, 0.5013, 0.0135], ["C", 0.5003, 0.8347, 0.0129], ["C", 0.5016, 0.3354, 0.0129], ["C", 0.6675, 0.6679, 0.0132], ["C", 0.8349, 0.0018, 0.0131], ["C", 0.6661, 0.1671, 0.0135], ["C", 0.8339, 0.5014, 0.0116], ["C", 0.0006, 0.8343, 0.0125], ["C", 0.9996, 0.335, 0.0128], ["Si", 0.1661, 0.6663, 0.0521], ["Si", 0.3333, 0.0006, 0.0516], ["Si", 0.166, 0.166, 0.052], ["Si", 0.3336, 0.5003, 0.0522], ["Si", 0.5001, 0.8336, 0.0521], ["Si", 0.5003, 0.3336, 0.0519], ["Si", 0.6667, 0.6664, 0.0521], ["Si", 0.8339, 0.0004, 0.0521], ["Si", 0.6663, 0.1666, 0.0522], ["Si", 0.8335, 0.5004, 0.0515], ["Si", 0.0, 0.8334, 0.0518], ["Si", 0.9999, 0.3338, 0.052], ["C", 0.1667, 0.5, 0.065], ["C", 0.3333, 0.8333, 0.065], ["C", 0.1667, 1.0, 0.065], ["C", 0.3333, 0.3333, 0.065], ["C", 0.5, 0.6667, 0.065], ["C", 0.5, 0.1667, 0.065], ["C", 0.6667, 0.5, 0.065], ["C", 0.8333, 0.8333, 0.065], ["C", 0.6667, 1.0, 0.065], ["C", 0.8333, 0.3333, 0.065], ["C", 0.0, 0.6667, 0.065], ["C", 0.0, 0.1667, 0.065], ["Si", 0.1667, 0.5, 0.1042], ["Si", 0.3333, 0.8333, 0.1042], ["Si", 0.1667, 1.0, 0.1042], ["Si", 0.3333, 0.3333, 0.1042], ["Si", 0.5, 0.6667, 0.1042], ["Si", 0.5, 0.1667, 0.1042], ["Si", 0.6667, 0.5, 0.1042], ["Si", 0.8333, 0.8333, 0.1042], ["Si", 0.6667, 1.0, 0.1042], ["Si", 0.8333, 0.3333, 0.1042], ["Si", 0.0, 0.6667, 0.1042], ["Si", 0.0, 0.1667, 0.1042], ["C", 0.1667, 0.6667, 0.1173], ["C", 0.3333, 0.0, 0.1173], ["C", 0.1667, 0.1667, 0.1173], ["C", 0.3333, 0.5, 0.1173], ["C", 0.5, 0.8333, 0.1173], ["C", 0.5, 0.3333, 0.1173], ["C", 0.6667, 0.6667, 0.1173], ["C", 0.8333, 0.0, 0.1173], ["C", 0.6667, 0.1667, 0.1173], ["C", 0.8333, 0.5, 0.1173], ["C", 0.0, 0.8333, 0.1173], ["C", 0.0, 0.3333, 0.1173], ["Si", 0.1667, 0.6667, 0.1563], ["Si", 0.3333, 0.0, 0.1563], ["Si", 0.1667, 0.1667, 0.1563], ["Si", 0.3333, 0.5, 0.1563], ["Si", 0.5, 0.8333, 0.1563], ["Si", 0.5, 0.3333, 0.1563], ["Si", 0.6667, 0.6667, 0.1563], ["Si", 0.8333, 0.0, 0.1563], ["Si", 0.6667, 0.1667, 0.1563], ["Si", 0.8333, 0.5, 0.1563], ["Si", 0.0, 0.8333, 0.1563], ["Si", 0.0, 0.3333, 0.1563], ["C", 1.0, 0.5, 0.1692], ["C", 0.1667, 0.8333, 0.1692], ["C", 0.0, 0.0, 0.1692], ["C", 0.1667, 0.3333, 0.1692], ["C", 0.3333, 0.6667, 0.1692], ["C", 0.3333, 0.1667, 0.1692], ["C", 0.5, 0.5, 0.1692], ["C", 0.6667, 0.8333, 0.1692], ["C", 0.5, 1.0, 0.1692], ["C", 0.6667, 0.3333, 0.1692], ["C", 0.8333, 0.6667, 0.1692], ["C", 0.8333, 0.1667, 0.1692], ["Si", 1.0, 0.5, 0.2084], ["Si", 0.1667, 0.8333, 0.2084], ["Si", 0.0, 0.0, 0.2084], ["Si", 0.1667, 0.3333, 0.2084], ["Si", 0.3333, 0.6667, 0.2084], ["Si", 0.3333, 0.1667, 0.2084], ["Si", 0.5, 0.5, 0.2084], ["Si", 0.6667, 0.8333, 0.2084], ["Si", 0.5, 1.0, 0.2084], ["Si", 0.6667, 0.3333, 0.2084], ["Si", 0.8333, 0.6667, 0.2084], ["Si", 0.8333, 0.1667, 0.2084], ["C", 0.1667, 0.6667, 0.2215], ["C", 0.3333, 0.0, 0.2215], ["C", 0.1667, 0.1667, 0.2215], ["C", 0.3333, 0.5, 0.2215], ["C", 0.5, 0.8333, 0.2215], ["C", 0.5, 0.3333, 0.2215], ["C", 0.6667, 0.6667, 0.2215], ["C", 0.8333, 0.0, 0.2215], ["C", 0.6667, 0.1667, 0.2215], ["C", 0.8333, 0.5, 0.2215], ["C", 0.0, 0.8333, 0.2215], ["C", 0.0, 0.3333, 0.2215], ["H", 0.1667, 0.6667, 0.2436], ["H", 0.3333, 0.0, 0.2436], ["H", 0.1667, 0.1667, 0.2436], ["H", 0.3333, 0.5, 0.2436], ["H", 0.5, 0.8333, 0.2436], ["H", 0.5, 0.3333, 0.2436], ["H", 0.6667, 0.6667, 0.2436], ["H", 0.8333, 0.0, 0.2436], ["H", 0.6667, 0.1667, 0.2436], ["H", 0.8333, 0.5, 0.2436], ["H", 0.0, 0.8333, 0.2436], ["H", 0.0, 0.3333, 0.2436], ["O", 0.3313, 0.1917, 0.9658], ["O", 0.969, 0.4632, 0.8879], ["O", 0.1114, 0.6853, 0.7996], ["Al", 0.3953, 0.0828, 0.8066], ["Ba", 0.0981, 0.9885, 0.6675], ["Ba", 0.1153, 0.549, 0.7015], ["O", 0.8333, 0.8457, 0.6973], ["O", 0.6915, 0.5517, 0.6857], ["Al", 0.2286, 0.6515, 0.7784], ["Al", 0.0993, 0.647, 0.8887], ["Ba", 0.5242, 0.3038, 0.6483], ["O", 0.0279, 0.7354, 0.6951], ["O", 0.3265, 0.6714, 0.9671], ["O", 0.0834, 0.8718, 0.8325], ["O", 0.5074, 0.505, 0.6047], ["O", 0.1054, 0.1524, 0.8234], ["O", 0.6255, 0.8749, 0.8724], ["O", 0.2886, 0.6434, 0.6015], ["O", 0.8316, 0.7979, 0.8587], ["Al", 0.703, 0.1711, 0.7089], ["Al", 0.4239, 0.4103, 0.8907], ["O", 0.5517, 0.6006, 0.8898], ["O", 0.3885, 0.7072, 0.6805], ["Al", 0.0928, 0.9995, 0.8064], ["Al", 0.7337, 0.1967, 0.7927], ["Al", 0.9972, 0.154, 0.6138], ["O", 0.8506, 0.1709, 0.6005], ["O", 0.4922, 0.4963, 0.9662], ["O", 0.2458, 0.0521, 0.7862], ["O", 0.8241, 0.1711, 0.9668], ["O", 0.69, 0.1631, 0.9174], ["Ba", 0.1992, 0.0118, 0.9261], ["Al", 0.3344, 0.3518, 0.9528], ["Ba", 0.5133, 0.8212, 0.9273], ["Al", 0.2486, 0.2652, 0.7061], ["O", 0.1452, 0.3148, 0.601], ["O", 0.7964, 0.8301, 0.9166], ["O", 0.0992, 0.5273, 0.7547], ["Ba", 0.3135, 0.5005, 0.6401], ["Ba", 0.8008, 0.988, 0.8273], ["Al", 0.0165, 0.8765, 0.8667], ["Ba", 0.6019, 0.3756, 0.7328], ["O", 0.6779, 0.8363, 0.9672], ["O", 0.1699, 0.8352, 0.6004], ["O", 0.0203, 0.3957, 0.6592], ["O", 0.2972, 0.3455, 0.9182], ["O", 0.3061, 0.289, 0.6717], ["Ba", 0.3697, 0.9311, 0.6961], ["Ba", 0.0021, 0.2956, 0.9245], ["O", 0.2002, 0.0874, 0.7179], ["O", 0.3541, 0.8116, 0.7601], ["Al", 0.8457, 0.6885, 0.7038], ["O", 0.7887, 0.1187, 0.6855], ["O", 0.0396, 0.7725, 0.8916], ["O", 0.1352, 0.0609, 0.8751], ["O", 0.8295, 0.6814, 0.9652], ["Ba", 0.5756, 0.1422, 0.8691], ["Ba", 0.8358, 0.6359, 0.7952], ["O", 0.0166, 0.5124, 0.9646], ["Al", 0.6679, 0.1657, 0.9522], ["O", 0.0746, 0.2553, 0.7051], ["O", 0.5717, 0.1972, 0.6937], ["O", 0.8352, 0.3237, 0.7268], ["Ba", 0.1103, 0.8633, 0.7469], ["Ba", 0.5411, 0.6756, 0.7127], ["Al", 0.1976, 0.7948, 0.8286], ["O", 0.2924, 0.5589, 0.7985], ["O", 0.3659, 0.4035, 0.7295], ["O", 0.5214, 0.3206, 0.8932], ["Ba", 0.2107, 0.3204, 0.7739], ["Ba", 0.749, 0.4892, 0.9204], ["Ba", 0.4176, 0.6568, 0.8461], ["O", 0.9878, 0.9857, 0.9648], ["O", 0.9436, 0.9112, 0.785], ["O", 0.2156, 0.6878, 0.9175], ["Al", 0.9684, 0.2282, 0.675], ["O", 0.1752, 0.3374, 0.9672], ["O", 0.9965, 0.0019, 0.6004], ["O", 0.8191, 0.6501, 0.7406], ["O", 0.3298, 0.1467, 0.6015], ["O", 0.5365, 0.1299, 0.7816], ["O", 0.7901, 0.3863, 0.7809], ["O", 0.9695, 0.1171, 0.6483], ["O", 0.4809, 0.9965, 0.5997], ["Al", 0.5255, 0.9696, 0.7646], ["O", 0.3764, 0.9258, 0.8233], ["O", 0.1683, 0.8213, 0.9657], ["O", 0.6971, 0.338, 0.6031], ["O", 0.1888, 0.6818, 0.856], ["Al", 0.3237, 0.987, 0.6138], ["O", 0.6729, 0.9945, 0.7843], ["Ba", 0.9807, 0.5212, 0.6194], ["Al", 0.9213, 0.3837, 0.7587], ["Al", 0.174, 0.6691, 0.9526], ["Ba", 0.0259, 0.4036, 0.8358], ["O", 0.3881, 0.1879, 0.8339], ["Al", 0.2427, 0.1976, 0.8499], ["Ba", 0.6474, 0.0177, 0.6379], ["O", 0.8547, 0.6602, 0.6011], ["O", 0.6019, 0.015, 0.7308], ["O", 0.7625, 0.21, 0.8288], ["O", 0.6635, 0.8455, 0.6024], ["O", 0.3506, 0.0054, 0.6489], ["O", 0.5135, 0.0105, 0.9657], ["Al", 0.8261, 0.8344, 0.9516], ["Al", 0.7062, 0.7754, 0.8847], ["O", 0.668, 0.3205, 0.9658], ["Ba", 0.7305, 0.7135, 0.636], ["Ba", 0.8722, 0.0247, 0.7375], ["O", 0.3068, 0.3765, 0.8613], ["O", 0.9239, 0.2448, 0.7783]]}, "definitions": "The barrier for holes is the channel's valence edge less the insulator's, and that for electrons is the insulator's conduction edge less the channel's. By our own rule, the glass's valence edge passes over one filled level for every 20 anions, which in oxides usually puts it 0.2 to 0.7 eV under the highest, and with nitrogen can put it further. Its conduction edge passes over up to as many empty levels that are spread over fewer than ten atoms.", "run_times": ["r²SCAN and HSE06 on the channel's crystal (8 atoms): 8 s on 16 vCPUs (Intel Xeon).", "melt, quench and vibrations of the glass with PET-MAD, 6 runs (108 atoms): 2,791 to 3,076 s each on 4 vCPUs (AMD EPYC).", "r²SCAN relaxation of the glass in the DFT code, 6 runs (108 atoms): 156 to 1,293 s each on 16 vCPUs (AMD EPYC, Intel Xeon).", "levels of the glass in the DFT code, once with HSE06 and twice with dielectric-dependent PBE0, 6 runs (108 atoms): 213 to 535 s each on 16 vCPUs (AMD EPYC, Intel Xeon).", "melt and quench of the insulator on the channel with PET-MAD, 10 runs (279 atoms): 1,095 to 4,038 s each on 16 vCPUs (AMD EPYC, Intel Xeon).", "r²SCAN relaxation of the stack in the DFT code, 10 runs (375 atoms): 244 to 581 s each on 16 vCPUs (AMD EPYC, Intel Xeon)."]}